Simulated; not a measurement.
{"formula": "Cs3NaPu2Cl9", "space_group": "P-3m1", "property": "altermagnetism and spin splitting", "method": {"name": "r²SCAN+U (U = 1 eV on Pu)", "program": "dft", "known_error": "Its classing of a given order agreed with a second analysis for all 137 antiferromagnets in our tests, so it is as sure as the calculated order and structure."}, "notes": ["These values belong to the calculated collinear order, which may well not be the real one, and another order would have others.", "The values leave out spin–orbit coupling.", "The remaining notes are on the crystal's structure and ground state.", "In our tests, r²SCAN+U put plutonium's dihalides, Pu₂Cl₅ and Pu₂Br₅ 40 to 110 meV per atom below mixtures of the metal and the trihalide. That is doubtful, since a study of the phase diagram of Pu and PuCl₃ found no lower chloride (Los Alamos report LADC-5728).", "The moments on plutonium are the spins alone, without the orbital moment, which opposes the spin and is usually as large or larger. The real moments on plutonium, and their order, may be quite different, and in many such metals they vanish. With five 5f electrons plutonium's real moment is about 1 μB at most, and with six it is zero, so a larger spin here doesn't mean a larger real moment.", "r²SCAN+U can choose the wrong magnetic order, or give one to a crystal that really has none."], "caution": "The crystal's structure or ground state is in some doubt; see the notes after the results.", "structure": {"cell": {"a": 7.8, "c": 9.594}, "sites": [["Cs", "1a", 0, 0, 0], ["Cs", "2d", "1/3", "2/3", 0.3482], ["Na", "1b", 0, 0, 0.5], ["Pu", "2d", "1/3", "2/3", 0.8229], ["Cl", "3e", 0.5, 0, 0], ["Cl", "6i", 0.1644, 0.8356, 0.6674]], "relaxed_in": "r²SCAN+U (U = 1 eV on Pu)", "starting_structure": "a calculated one from the Alexandria database"}, "values": {"is_altermagnet": false, "largest_spin_moment_within_a_sphere_μB": 5.07}, "ground_state": {"method": "r²SCAN+U", "program": "dft", "energy_above_hull_meV_per_atom": 0, "magnetic_order": "antiferromagnetic", "kind_of_order_is_decided_in_this_method": false}, "notes_on_the_results": {"notes": ["In the calculated order, spins are opposed in 1/3 of the Pu–Pu pairs at 5.64 Å and in 2/3 at 7.66 Å. The real crystal's pattern can be another.", "It isn't an altermagnet, since a translation takes one spin's atoms to the other's, which makes the two spins' bands the same at every k-point. None of the orders that were searched is one.", "The remaining notes are on the crystal's structure and ground state.", "The lowest calculated mixture of competing phases rests on the fitted energy of Pu, with which that metal's compounds can be off by 1 eV for each of its atoms. Alloys and other metal-rich compounds of Pu are left out in r²SCAN+U, and one of them might lower the mixture.", "The magnetic order is undecided, since the lowest states are too close to rank with confidence.", "An order of the f orbitals strains the crystal by up to 0.4% and shifts atoms by up to 0.03 Å, which is averaged out in the structure that is given.", "The ground state's Fermi level lies about 0.2 eV above a gap of about 0.9 eV, with 2 electrons between them for every 30 atoms, and about 0.1 eV below a gap of about 0.6 eV, with 2 holes between them for every 30 atoms.", "The crystal comes out as a metal with its U, which suits insulators: a U favours moments, and an order of charges or orbitals that would open a gap can be missed."]}}